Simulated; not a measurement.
{"formula": "BaTa2As2", "space_group": "I4/mmm", "property": "relaxed structure and formation energy", "method": {"name": "r²SCAN", "program": "dft", "known_error": "On compounds other than oxides and halides in our tests, it missed measured formation enthalpies by 0.06 eV per atom and volumes by 1.6% on average. Its competing phases and elements may have used any of our builds. Put on one zero, their energies agreed within 0.13 meV per atom in nine of ten, but about one magnetic run in fifty ended in another state."}, "notes": ["A learned potential took the relaxation's first steps, and DFT finished it. No distortion of lower symmetry was looked for, except any that an order of spins or orbitals brings, so the crystal may be unstable against one.", "The values with spin–orbit coupling rest on a further run, with no atom moved. All the others leave it out.", "The hull is built from a list of measured and predicted phases of these elements, in the same method. Most of those were relaxed by a learned potential and then loosely by DFT, which in a few left the potential's cell as it was.", "In our tests the cohesive energies of 22 transition metals missed by 0.4 eV per atom on average, and a compound carries its elements' errors in proportion.", "The states at the Fermi level are averaged over about 0.1 eV.", "The formation energy is relative to bcc Ba, bcc Ta and black As (not its usual form).", "Our list of phases has no other structure of this formula, so none was compared."], "values": {"formation_energy_eV_per_atom": -0.781, "energy_above_hull_meV_per_atom": 45, "cohesive_energy_eV_per_atom": 5.52, "band_gap_eV": 0.0, "states_at_fermi_level_per_eV_per_atom": 0.42, "unenhanced_sommerfeld_coefficient_mJ_per_K2_per_mol_of_atoms": 0.99, "density_g_per_cm3": 9.22, "volume_Å3_per_atom": 23.37, "magnetic_order": "none", "formation_energy_with_spin_orbit_eV_per_atom": -0.781, "band_gap_with_spin_orbit_eV": 0.0, "states_at_fermi_level_with_spin_orbit_per_eV_per_atom": 0.43, "dimensions_of_bonding": 3, "is_polar": false, "nearest_neighbours_Å": {"Ta–As": 2.66, "Ba–As": 3.4}, "neighbours": {"Ba": "8 As at 3.40 Å [BaAs₈ cube]", "Ta": "4 As at 2.66 Å and 4 Ta at 2.85 Å [TaAs₄ tetrahedron, angles 99 to 115°]", "As": "4 Ta at 2.66 Å and 4 Ba at 3.40 Å"}, "lowest_mixture_of_other_formulas": [{"formula": "Ta5As4", "space_group": "I4/m", "share_of_atoms": 0.411, "formation_energy_eV_per_atom": -0.597, "structure_is_from": "the Materials Project"}, {"formula": "Ba5As4", "space_group": "Cmce", "share_of_atoms": 0.36, "formation_energy_eV_per_atom": -1.357, "structure_is_by_analogy": true}, {"formula": "Ta3As", "space_group": "P4_2/n", "share_of_atoms": 0.229, "formation_energy_eV_per_atom": -0.402, "structure_is_from": "the Materials Project"}], "energy_above_that_mixture_meV_per_atom": 45}, "structure": {"cell": {"a": 4.033, "c": 14.371}, "sites": [["Ba", "2a", 0, 0, 0], ["Ta", "4d", 0, 0.5, 0.25], ["As", "4e", 0, 0, 0.3707]], "relaxed_in": "r²SCAN", "before_relaxation": {"source": "a calculated one from the Alexandria database", "space_group": "I4/mmm", "cell": {"a": 4.057, "c": 14.372}, "sites": [["Ba", "2a", 0, 0, 0], ["Ta", "4d", 0, 0.5, 0.25], ["As", "4e", 0, 0, 0.3718]]}}, "notes_on_the_results": {"notes": ["Through its 8 As, Ba shares faces with 4 Ba, edges with 4 Ba and 8 Ta, and corners with 16 Ta. Through its 4 As, Ta shares edges with 4 Ba and 4 Ta, and corners with 8 Ba and 4 Ta (Ta–As–Ta 99°).", "No lower state came from starting with parallel spins."]}, "run_times": {"relaxation_and_ground_state": ["The learned potential PET-MAD, first guess at the structure, which DFT may not use (5 atoms): 13 s on 4 vCPUs (AMD EPYC).", "r²SCAN single point, 5 runs (5 atoms): from 5 s (72 k-points, spin-polarised) to 11 s (288 k-points, spin-polarised, light settings) on 4 vCPUs (AMD EPYC), summing to 40 s.", "r²SCAN relaxation (5 atoms, 400 k-points, 5 steps): 15 s on 4 vCPUs (AMD EPYC).", "r²SCAN relaxation (5 atoms, 800 k-points, 4 steps): 8 s on 16 vCPUs (AMD EPYC).", "r²SCAN single point with band energies (5 atoms, 400 k-points, bands at 172 k-points): 21 s on 4 vCPUs (AMD EPYC).", "r²SCAN single point with density of states (5 atoms, 147 k-points, 1,176-point k-mesh for the density of states): 13 s on 4 vCPUs (AMD EPYC).", "r²SCAN+SOC single point with density of states (5 atoms, 147 k-points, 1,176-point k-mesh for the density of states): 14 s on 16 vCPUs (AMD EPYC).", "Together these used 13 vCPU-minutes."]}}